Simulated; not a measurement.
{"formula": "YRhGe", "space_group": "Cmcm", "property": "plasma frequency and Fermi velocity", "method": {"name": "r²SCAN", "program": "The DFT code and BoltzTraP2 26.3.1", "known_error": "In our tests on 28 metals, its plasma frequencies missed the measured ones by 13% in the median and were mostly too high, most of all in the magnets Fe and FeSn, at 1.7 and 2.6 times the measured."}, "notes": ["BoltzTraP2 interpolated the bands from 302 irreducible k-points. The sums over the Fermi surface are at 300 K, without spin–orbit coupling. The plasma frequency is Drude's, unscreened. All electrons are taken to have one mean free path λ, which isn't calculated. Correlations that make electrons heavier are left out."], "caution": "The crystal's structure or ground state is in some doubt; see the notes after the results.", "values": {"plasma_frequency_eV": 3.41, "rms_fermi_velocity_1e5_m_per_s": 4.82, "resistivity_times_mean_free_path_1e-16_ohm_m2": 22.4, "lowest_plasma_frequency_eV": 2.5, "highest_plasma_frequency_eV": 3.94, "resistivity_times_mean_free_path_along_best_axis_1e-16_ohm_m2": 17.9, "resistivity_times_mean_free_path_along_worst_axis_1e-16_ohm_m2": 39.9}, "structure": {"cell": {"a": 3.65, "b": 10.681, "c": 5.762}, "sites": [["Y", "4c", 0, 0.3178, 0.25], ["Rh", "4a", 0, 0, 0], ["Ge", "4c", 0, 0.6032, 0.25]], "relaxed_in": "r²SCAN", "starting_structure": "a calculated one from the Open Quantum Materials Database"}, "ground_state": {"method": "r²SCAN", "program": "dft", "energy_above_hull_meV_per_atom": 32, "magnetic_order": "none"}, "notes_on_the_results": {"notes": ["The plasma frequency is 3.94 eV along a, 3.61 along c and 2.50 along b, with a root mean square of 3.41. On their own k-mesh, these sums have 0.36 states per eV and atom at the Fermi level.", "The resistivity times λ is 17.9 × 10⁻¹⁶ Ω m² along a, 19.0 along c and 39.9 along b, with a harmonic mean of 22.4.", "The remaining notes are on the crystal's structure and ground state.", "The crystal lies 32 meV per atom above another structure of this formula, one from the Materials Project in space group Pnma."]}, "run_times": {"this_property": ["r²SCAN single point with band energies (6 atoms, 384 k-points, bands at 122 k-points): 14 s on 4 vCPUs (AMD EPYC).", "r²SCAN single point with band energies, 2 runs (6 atoms, 384 k-points): 5 s (bands at 302 k-points) and 10 s (bands at 320 k-points) on 16 vCPUs.", "BoltzTraP2, band interpolation and Boltzmann transport, 2 runs (6 atoms, 4 bands): 5 s (122 irreducible k-points) and 6 s (302 irreducible k-points) on 4 vCPUs (AMD EPYC).", "Together these used 5.7 vCPU-minutes."]}}